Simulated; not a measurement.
{"formula": "KNa4SnSb3", "space_group": "P2_1/c", "property": "Mössbauer parameters", "of": {"nucleus": "119Sn"}, "method": {"name": "r²SCAN+rVV10", "program": "dft", "known_error": "In our tests its isomer shifts missed 27 measured ones by 0.12 mm/s on average, and its splittings were typically a quarter off, and too large for tin(II)."}, "notes": ["The parameters are for atoms at rest. Velocities are for the γ ray of 23.87 keV. The splitting has the sign of eQVzz, for the excited level's tabulated quadrupole moment Q of −132 mb (Stone, IAEA, INDC(NDS)-0833, 2021).", "The isomer shift is against CaSnO₃ or SnO₂, from the density at the nucleus by a straight line that is fitted to the measured shifts of 27 sites. How well it ranks similar crystals hasn't been tested.", "Spin–orbit coupling is left out, which can move the gradients at and beside Sn and Sb. In our tests it moved some heavy elements' by next to nothing, and Bi's in Bi₂Se₃ by over half.", "Where the asymmetry is near 1, the signs and Vzz's axis say little.", "The remaining notes are on the crystal's structure and ground state.", "Without spin–orbit coupling, a narrow gap in r²SCAN+rVV10 of a compound of Sb, Te, Hg or Tl can be too wide as well as too narrow.", "With spin–orbit coupling a gap in r²SCAN+rVV10 is usually too narrow, so it needn't be nearer the real one than the gap without."], "caution": "The crystal's structure or ground state is in some doubt; see the notes after the results.", "values": {"sites": {"Sn": {"isomer_shift_mm_per_s": 1.88, "quadrupole_splitting_mm_per_s": 0.5, "Vzz_1e21_V_per_m2": -5.43, "asymmetry": 0.87, "Vzz_axis": "at 28° to its shortest bond (to Sb)"}}}, "structure": {"cell": {"a": 9.113, "b": 8.237, "c": 17.21, "beta": 121.56}, "sites": [["K", "4e", 0.0905, 0.0225, 0.4128], ["Na", "4e", 0.1614, 0.1629, 0.082], ["Na", "4e", 0.1702, 0.6268, 0.7414], ["Na", "4e", 0.2272, 0.5489, 0.4066], ["Na", "4e", 0.4304, 0.5074, 0.2584], ["Sn", "4e", 0.4799, 0.1528, 0.4098], ["Sb", "4e", 0.1656, 0.2399, 0.7606], ["Sb", "4e", 0.2311, 0.7117, 0.585], ["Sb", "4e", 0.4864, 0.201, 0.5775]], "relaxed_in": "r²SCAN+rVV10", "starting_structure": "a calculated one from the Materials Project"}, "ground_state": {"method": "r²SCAN+rVV10", "program": "dft", "energy_above_hull_meV_per_atom": 3, "magnetic_order": "none"}, "notes_on_the_results": {"notes": ["By Löwdin's projections, Sn's valence shell holds 1.38 s and 2.51 p electrons, of which the p orbital along the axis of Vzz holds 0.86 electrons, and the two across it 0.83 each on average. These counts move charge from anions to cations, so they compare only between sites with like neighbours, and to about 0.03 electron. In our tests an imbalance of under 0.2 electron followed the gradient poorly. In a few test crystals an s electron was worth about +3.6 mm/s of shift, and a p electron −0.4.", "The remaining notes are on the crystal's structure and ground state.", "The ground state's band edges weren't searched for again with spin–orbit coupling, so its gap with that may be too wide."]}, "run_times": {"this_property": ["r²SCAN+rVV10 single point with electric field gradients (36 atoms, 36 k-points): 37 s on 16 vCPUs (AMD EPYC).", "r²SCAN+rVV10 single point (36 atoms, 36 k-points): 35 s on 16 vCPUs (AMD EPYC).", "Together these used 19 vCPU-minutes."]}}